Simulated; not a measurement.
{"formula": "CaYb2O4", "space_group": "Pnma", "property": "relaxed structure and formation energy", "method": {"name": "r²SCAN", "program": "our DFT code", "known_error": "On oxides and halides in our tests, it missed measured formation enthalpies by 0.07 eV per atom and volumes by 1% on average. Its competing phases and elements may have used any of our builds. Put on one zero, their energies agreed within 0.13 meV per atom in nine of ten, but about one magnetic run in fifty ended in another state."}, "notes": ["The values with spin–orbit coupling rest on a further run, with no atom moved and the spins started along c. All the others leave it out. In our tests on six compounds, our DFT code and VASP differed by 0.01 eV per atom on average in the coupling's effect on the formation energy.", "The hull is built from a list of measured and predicted phases of these elements, in the same method. Most of those were relaxed by a learned potential and then loosely by DFT, which in a few left the potential's cell as it was.", "A label such as Yb1 counts that element's sites, in the structure's order.", "The formation energy is relative to fcc Ca, fcc Yb and O₂ molecules.", "Our list of phases has no other structure of this formula, so none was compared.", "r²SCAN binds trivalent Yb too weakly, by about 0.6 eV for each Yb atom beyond its usual error, and divalent YbCl₂ by 0.4, in our tests against measurement. It also puts Yb's filled 4f levels too high, which narrows the gap of a compound of divalent Yb or closes it.", "Beside the open 4f shell of trivalent Ce, Eu or Yb, the gap in r²SCAN usually opens at the 4f levels, and was 4 to 8 times too narrow in our tests on five oxides.", "With spin–orbit coupling a gap in r²SCAN is usually too narrow, so it needn't be nearer the real one than the gap without.", "r²SCAN can choose the wrong magnetic order, or give one to a crystal that really has none."], "caution": "Some of these results are doubtful; see the notes after them.", "structure": {"cell": {"a": 9.685, "b": 3.311, "c": 11.54}, "sites": [["Ca", "4c", 0.2458, 0.25, 0.1474], ["Yb", "4c", 0.082, 0.25, 0.3878], ["Yb", "4c", 0.0749, 0.25, 0.8886], ["O", "4c", 0.0753, 0.25, 0.5815], ["O", "4c", 0.2835, 0.25, 0.816], ["O", "4c", 0.3648, 0.25, 0.518], ["O", "4c", 0.5011, 0.25, 0.2891]], "relaxed_in": "r²SCAN", "before_relaxation": {"source": "a measured one from the Crystallography Open Database", "space_group": "Pnma", "cell": {"a": 9.742, "b": 3.316, "c": 11.594}, "sites": [["Ca", "4c", 0.245, 0.25, 0.154], ["Yb", "4c", 0.067, 0.25, 0.388], ["Yb", "4c", 0.08, 0.25, 0.893], ["O", "4c", 0.08, 0.25, 0.57], ["O", "4c", 0.297, 0.25, 0.828], ["O", "4c", 0.378, 0.25, 0.519], ["O", "4c", 0.481, 0.25, 0.286]]}}, "values": {"formation_energy_eV_per_atom": -3.357, "energy_above_hull_meV_per_atom": 40, "cohesive_energy_eV_per_atom": 5.86, "band_gap_eV": 0.49, "gap_is_direct": false, "least_direct_gap_eV": 0.6, "density_g_per_cm3": 8.08, "volume_Å3_per_atom": 13.22, "magnetic_order": "ferromagnetic", "kind_of_order_is_decided_in_this_method": false, "net_moment_μB_per_formula_unit": 2.0, "formation_energy_with_spin_orbit_eV_per_atom": -3.393, "band_gap_with_spin_orbit_eV": 0.31, "dimensions_of_bonding": 3, "is_polar": false, "nearest_neighbours_Å": {"Yb–O": 2.14, "Ca–O": 2.47}, "neighbours": {"Ca": "8 O (7 at 2.47 to 2.57 and 1 at 2.96 Å)", "Yb1": "7 O (6 at 2.19 to 2.28 and 1 at 3.12 Å)", "Yb2": "6 O (2 at 2.14, 1 at 2.19 and 3 at 2.30 Å) [YbO₆ octahedron, angles 83 to 101°]", "O1": "3 Yb (1 at 2.24 and 2 at 2.28 Å) and 2 Ca at 2.51 Å", "O2": "3 Yb (1 at 2.19 and 2 at 2.26 Å) and 2 Ca at 2.57 Å", "O3": "4 Yb (3 at 2.30 and 1 at 3.12 Å) and 2 Ca at 2.47 Å", "O4": "3 Yb (2 at 2.14 and 1 at 2.19 Å) and 2 Ca at 2.48 and 2.96 Å"}, "shortest_distances_of_other_pairs_Å": {"Ca–Yb": 3.2, "Ca–Ca": 3.31, "Yb–Yb": 3.31}, "lowest_mixture_of_other_formulas": [{"formula": "Yb2O3", "space_group": "Ia-3", "share_of_atoms": 0.714, "formation_energy_eV_per_atom": -3.469, "structure_is_from": "the Materials Project"}, {"formula": "CaO", "space_group": "Fm-3m", "share_of_atoms": 0.286, "formation_energy_eV_per_atom": -3.219, "structure_is_from": "the Materials Project"}], "energy_above_that_mixture_meV_per_atom": 40}, "measured": ["Measured at an unlisted temperature: a = 9.742 Å, b = 3.316 Å and c = 11.594 Å (Reid, Journal of the American Ceramic Society 50, 491, 1967; COD 1538522). The relaxed volume is 1.2% smaller. In the measured cell, the relaxed fractional coordinates put every atom within 0.20 Å of its measured place. One Ca atom's nearest Yb in the measured crystal lies at 3.17 Å, and in the relaxed one those two lie 3.28 Å apart. Either the calculation or the measurement may be at fault, since published coordinates are often much less sure than the cell.", "Measured: density 7.97 g/cm³ (CaFe2O4 type, X-ray density, X-ray diffraction).", "Measured: volume 13.37 Å³/atom (diffraction)."], "notes_on_the_results": {"notes": ["DFT reaches this structure both by itself and after a learned potential has taken the relaxation's first steps. No distortion of lower symmetry was looked for, except any that an order of spins or orbitals brings, so the crystal may be unstable against one.", "The lowest orders that were compared lie within 1 meV per magnetic atom of each other, so in this method the crystal would order only below about 10 K, if at all, unless other pairs of spins couple more strongly.", "Through its 8 O, Ca shares faces with 2 Ca and 2 Yb, edges with 7 Yb, and corners with 2 Ca and 6 Yb. Through its 7 O, Yb1 shares faces with 2 Ca, edges with 2 Ca and 6 Yb, and corners with 4 Ca and 3 Yb. Through its 6 O, Yb2 shares edges with 5 Ca and 6 Yb, and corners with 2 Ca and 3 Yb (Yb–O–Yb 129 to 179°).", "The relaxed crystal is itself among the listed phases, one from the Materials Project, and the Materials Project or the COD lists a sample in its space group.", "The magnetic order is undecided, since the lowest states are too close to rank with confidence.", "The band gap is indirect, from Γ to the zone-boundary point k = (0, 0.5, 0.5). Both edges of the gap belong to the minority spin. The least direct gap within one spin lies at Γ. Here k is in the reciprocal axes of the conventional cell.", "Its band edges weren't searched for again with spin–orbit coupling, so its gap with that may be too wide."]}, "run_times": {"relaxation_and_ground_state": ["The learned potential PET-MAD, first guess at the structure, which DFT may not use (28 atoms): 14 s on 4 vCPUs (Intel Xeon).", "Our DFT code, r²SCAN single point, 5 runs (28 atoms, spin-polarised): from 4.3 min (24 k-points) to 70 min (108 k-points) on 4 vCPUs, summing to 1.9 h.", "Our DFT code, r²SCAN single point (28 atoms, 96 k-points, spin-polarised): 6.9 min on 16 vCPUs (AMD EPYC).", "Our DFT code, r²SCAN single point (28 atoms, 96 k-points, spin-polarised): 20 s on one H100 GPU.", "Our DFT code, r²SCAN relaxation, 2 runs (28 atoms, spin-polarised): 4.6 min (24 k-points, 6 steps) and 6.1 min (60 k-points, 10 steps) on 16 vCPUs.", "Our DFT code, r²SCAN relaxation (28 atoms, 60 k-points, spin-polarised, 8 steps): 30 min on 4 vCPUs (Intel Xeon 6975P-C).", "Our DFT code, r²SCAN single point, 2 runs (28 atoms, 60 k-points, light settings): 20 s each on 4 vCPUs (AMD EPYC).", "Our DFT code, r²SCAN single point, 118 runs (spin-polarised): from 16 s (28 atoms, 56 k-points, light settings) to 83 s (28 atoms, 96 k-points) on 16 vCPUs, summing to 70 min.", "Our DFT code, r²SCAN relaxation, 2 runs (28 atoms, spin-polarised, 5 steps): 67 s (60 k-points) and 2.2 min (108 k-points) on 16 vCPUs (AMD EPYC).", "Our DFT code, r²SCAN single point with band energies, 3 runs (28 atoms, spin-polarised): from 25 s (40 k-points, bands at 13 k-points) to 70 s (96 k-points, bands at 85 k-points) on 16 vCPUs (AMD EPYC), summing to 2.1 min.", "Our DFT code, r²SCAN+SOC single point with band energies (28 atoms, 40 k-points, bands at 13 k-points): 59 min on 4 vCPUs (AMD EPYC 9R45).", "Together these used 38 vCPU-hours and 20 s of an H100."]}}